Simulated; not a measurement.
{"formula": "MnRh2IrO8", "space_group": "Cmmm", "property": "band gap", "method": {"name": "HSE06, without phonons or spin–orbit coupling", "program": "dft", "known_error": "In our tests HSE06 and r²SCAN disagreed on which magnets are half-metals, as on Co₂MnSi and Co₂FeSi, and we have no test of one spin's gap against measurement."}, "notes": ["HSE06 exaggerates a metal's splitting of the spins, and can make a half-metal of one that really has no such gap, or no moments.", "The calculation keeps the crystal's symmetry, so it could miss a gap that needs orbitals or charges to order, or atoms to pair.", "Spin–orbit coupling, which is left out, can open a gap in a partly filled 4d or 5d shell.", "An atomic sphere holds only a third to three quarters of a 4d or 5d ion's spin.", "The remaining notes are on the crystal's structure and ground state.", "r²SCAN+U can choose the wrong magnetic order, or give one to a crystal that really has none."], "caution": "Some of these results are doubtful; see the notes after them.", "structure": {"cell": {"a": 6.317, "b": 6.342, "c": 6.104}, "sites": [["Mn", "2a", 0, 0, 0], ["Rh", "4l", 0, 0.5, 0.247], ["Ir", "2d", 0, 0, 0.5], ["O", "4g", 0.3004, 0, 0], ["O", "4h", 0.3023, 0, 0.5], ["O", "8n", 0, 0.1896, 0.2432]], "relaxed_in": "r²SCAN+U (U = 1.7 eV on Mn)", "starting_structure": "a calculated one from the Alexandria database"}, "values": {"band_gap_eV": 0.0, "gap_of_one_spin_eV": 1.81, "sizes_of_the_largest_moments_within_atomic_spheres_μB": {"Mn": 2.67, "Ir": 0.64, "Rh": 0.37, "O": 0.22}}, "ground_state": {"method": "r²SCAN+U", "program": "dft", "energy_above_hull_meV_per_atom": 20, "band_gap_eV": 0.0, "band_gap_with_spin_orbit_eV": 0.0, "magnetic_order": "ferrimagnetic"}, "notes_on_the_results": {"notes": ["It is a half-metal in HSE06: the minority spin has a gap of 1.81 eV, with the Fermi level about 0.2 eV above the gap's lower edge.", "In r²SCAN+U it isn't a half-metal.", "HSE06's run for the gap ends with other moments than the ground state's: the net moment per formula unit goes from 1.50 to 0.00 μB.", "The remaining notes are on the crystal's structure and ground state.", "The crystal comes out as a metal with its U, which suits insulators: a U favours moments, and an order of charges or orbitals that would open a gap can be missed."]}, "run_times": {"this_property": ["HSE06 single point with band energies, 2 runs (12 atoms, 108 k-points, bands at 13 k-points, spin-polarised): 47 to 81 s each on 16 vCPUs (AMD EPYC).", "PBEsol+U single point, 8 runs (12 atoms, 32 k-points, spin-polarised): 7 to 9 s each on 4 vCPUs, summing to 65 s.", "PBEsol+U search for the lowest filling of the orbitals (12 atoms, 32 k-points, spin-polarised, light settings): 17 s on 4 vCPUs (AMD EPYC).", "Together these used 40 vCPU-minutes."]}}